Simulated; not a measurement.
{"formula": "Ta5NbRh2", "space_group": "P-4m2", "property": "relaxed structure and formation energy", "method": {"name": "r²SCAN", "program": "dft", "known_error": "On alloys and other crystals with few anions or none in our tests, it missed measured formation enthalpies by 0.05 eV per atom and volumes by 1.5% on average. Its competing phases and elements may have used any of our builds. Put on one zero, their energies agreed within 0.13 meV per atom in nine of ten, but about one magnetic run in fifty ended in another state."}, "notes": ["A learned potential took the relaxation's first steps, and DFT finished it. No distortion of lower symmetry was looked for, except any that an order of spins or orbitals brings, so the crystal may be unstable against one.", "The values with spin–orbit coupling rest on a further run, with no atom moved. All the others leave it out.", "The hull is built from a list of measured and predicted phases of these elements, in the same method. Most of those were relaxed by a learned potential and then loosely by DFT, which in a few left the potential's cell as it was.", "In our tests the cohesive energies of 22 transition metals missed by 0.4 eV per atom on average, and a compound carries its elements' errors in proportion.", "The states at the Fermi level are averaged over about 0.1 eV.", "A label such as Ta1 counts that element's sites, in the structure's order.", "The formation energy is relative to bcc Ta, bcc Nb and fcc Rh.", "Our list of phases has no other structure of this formula, so none was compared."], "values": {"formation_energy_eV_per_atom": -0.357, "energy_above_hull_meV_per_atom": 0, "cohesive_energy_eV_per_atom": 7.49, "band_gap_eV": 0.0, "states_at_fermi_level_per_eV_per_atom": 0.4, "unenhanced_sommerfeld_coefficient_mJ_per_K2_per_mol_of_atoms": 0.94, "density_g_per_cm3": 14.71, "volume_Å3_per_atom": 16.98, "magnetic_order": "none", "formation_energy_with_spin_orbit_eV_per_atom": -0.36, "band_gap_with_spin_orbit_eV": 0.0, "states_at_fermi_level_with_spin_orbit_per_eV_per_atom": 0.41, "dimensions_of_bonding": 3, "is_polar": false, "nearest_neighbours_Å": {"Ta–Nb": 2.56, "Ta–Ta": 2.57, "Ta–Rh": 2.86}, "neighbours": {"Ta1": "2 Nb at 2.56 Å (180° apart), 4 Rh at 2.87 Å and 8 Ta at 3.15 Å", "Ta2": "8 Ta (2 at 2.57 to 2.58 and 6 at 3.14 to 3.15 Å), 4 Rh (1 at 2.86 and 3 at 2.88 Å) and 2 Nb at 3.15 Å", "Nb": "10 Ta (2 at 2.56 and 8 at 3.15 Å, the nearest two 180° apart) and 4 Rh at 2.88 Å", "Rh": "10 Ta (2 at 2.86, 2 at 2.87 and 6 at 2.88 Å) and 2 Nb at 2.88 Å [icosahedron]"}, "lowest_mixture_of_other_formulas": [{"formula": "Ta3Rh", "space_group": "Pm-3n", "share_of_atoms": 0.667, "formation_energy_eV_per_atom": -0.364, "structure_is_by_analogy": true}, {"formula": "Ta3Nb3Rh2", "space_group": "Pmm2", "share_of_atoms": 0.333, "formation_energy_eV_per_atom": -0.342, "structure_is_from": "OQMD"}], "energy_above_that_mixture_meV_per_atom": -1}, "structure": {"cell": {"a": 5.149, "c": 5.123}, "sites": [["Ta", "1a", 0, 0, 0], ["Ta", "4k", 0.2503, 0.5, 0.2496], ["Nb", "1d", 0, 0, 0.5], ["Rh", "2g", 0, 0.5, 0.7516]], "relaxed_in": "r²SCAN", "before_relaxation": {"source": "a calculated one from the Open Quantum Materials Database", "space_group": "P-4m2", "cell": {"a": 5.167, "c": 5.151}, "sites": [["Ta", "1a", 0, 0, 0], ["Ta", "4k", 0.2503, 0.5, 0.2497], ["Nb", "1d", 0, 0, 0.5], ["Rh", "2g", 0, 0.5, 0.7508]]}}, "notes_on_the_results": {"notes": ["The relaxed crystal is itself among the listed phases, one from OQMD.", "No lower state came from starting with parallel spins."]}, "run_times": {"relaxation_and_ground_state": ["The learned potential PET-MAD, first guess at the structure, which DFT may not use (8 atoms): 12 s on 4 vCPUs (AMD EPYC).", "r²SCAN single point, 5 runs (8 atoms): from 10 s (250 k-points, light settings) to 18 s (250 k-points, spin-polarised, light settings) on 4 vCPUs (AMD EPYC), summing to 78 s.", "r²SCAN relaxation (8 atoms, 250 k-points, 5 steps): 19 s on 4 vCPUs (AMD EPYC).", "r²SCAN single point with band energies (8 atoms, 320 k-points, bands at 168 k-points): 24 s on 4 vCPUs (AMD EPYC).", "r²SCAN single point with density of states (8 atoms, 128 k-points, 1,024-point k-mesh for the density of states): 18 s on 4 vCPUs (AMD EPYC).", "r²SCAN+SOC single point with density of states (8 atoms, 128 k-points, 1,024-point k-mesh for the density of states): 19 s on 16 vCPUs (AMD EPYC).", "Together these used 15 vCPU-minutes."]}}